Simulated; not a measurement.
{"formula": "Zr4TiCu", "space_group": "P4/mmm", "property": "relaxed structure and formation energy", "method": {"name": "r²SCAN", "program": "dft", "known_error": "On alloys and other crystals with few anions or none in our tests, it missed measured formation enthalpies by 0.05 eV per atom and volumes by 1.5% on average. Its competing phases and elements may have used any of our builds. Put on one zero, their energies agreed within 0.13 meV per atom in nine of ten, but about one magnetic run in fifty ended in another state."}, "notes": ["A learned potential took the relaxation's first steps, and DFT finished it. No distortion of lower symmetry was looked for, except any that an order of spins or orbitals brings, so the crystal may be unstable against one.", "The hull is built from a list of measured and predicted phases of these elements, in the same method. Most of those were relaxed by a learned potential and then loosely by DFT, which in a few left the potential's cell as it was.", "In our tests the cohesive energies of 22 transition metals missed by 0.4 eV per atom on average, and a compound carries its elements' errors in proportion.", "The states at the Fermi level are averaged over about 0.1 eV.", "A label such as Zr1 counts that element's sites, in the structure's order.", "The formation energy is relative to ω-Zr (lower in r²SCAN than its usual form), ω-Ti (lower in r²SCAN than its usual form) and fcc Cu.", "Our list of phases has no other structure of this formula, so none was compared.", "r²SCAN can give a metal moments that are too large, or that the real one lacks, and can choose the wrong order."], "values": {"formation_energy_eV_per_atom": -0.01, "energy_above_hull_meV_per_atom": 54, "cohesive_energy_eV_per_atom": 5.23, "band_gap_eV": 0.0, "states_at_fermi_level_per_eV_per_atom": 0.96, "unenhanced_sommerfeld_coefficient_mJ_per_K2_per_mol_of_atoms": 2.26, "density_g_per_cm3": 6.43, "volume_Å3_per_atom": 20.49, "magnetic_order": "antiferromagnetic", "kind_of_order_is_decided_in_this_method": true, "net_moment_μB_per_formula_unit": 0.0, "dimensions_of_bonding": 3, "is_polar": false, "nearest_neighbours_Å": {"Zr–Cu": 2.85, "Zr–Ti": 3.04}, "neighbours": {"Zr1": "4 Cu at 2.85 Å and 9 Zr (4 at 3.16, 4 at 3.23 and 1 at 3.42 Å)", "Zr2": "4 Ti at 3.04 Å and 8 Zr (4 at 3.16 and 4 at 3.23 Å) [cuboctahedron]", "Ti": "8 Zr at 3.04 Å and 4 Ti at 3.23 Å [cuboctahedron]", "Cu": "8 Zr at 2.85 Å and 4 Cu at 3.23 Å [distorted cuboctahedron]"}, "lowest_mixture_of_other_formulas": [{"formula": "Zr2Cu", "space_group": "I4/mmm", "share_of_atoms": 0.5, "formation_energy_eV_per_atom": -0.128, "structure_is_from": "the Materials Project"}, {"formula": "Zr", "share_of_atoms": 0.333}, {"formula": "Ti", "share_of_atoms": 0.167}], "energy_above_that_mixture_meV_per_atom": 54}, "structure": {"cell": {"a": 3.229, "c": 11.795}, "sites": [["Zr", "2g", 0, 0, 0.355], ["Zr", "2h", 0.5, 0.5, 0.1701], ["Ti", "1a", 0, 0, 0], ["Cu", "1d", 0.5, 0.5, 0.5]], "relaxed_in": "r²SCAN", "before_relaxation": {"source": "a calculated one from the Alexandria database", "space_group": "P4/mmm", "cell": {"a": 3.178, "c": 12.136}, "sites": [["Zr", "2g", 0, 0, 0.3542], ["Zr", "2h", 0.5, 0.5, 0.1684], ["Ti", "1a", 0, 0, 0], ["Cu", "1d", 0.5, 0.5, 0.5]]}}, "run_times": {"relaxation_and_ground_state": ["The learned potential PET-MAD, first guess at the structure, which DFT may not use (6 atoms): 13 s on 4 vCPUs (AMD EPYC).", "r²SCAN single point, 23 runs: from 7 s (6 atoms, 256 k-points, light settings) to 30 s (12 atoms, 128 k-points, spin-polarised, light settings) on 4 vCPUs (AMD EPYC), summing to 6.6 min.", "r²SCAN single point (12 atoms, 384 k-points, spin-polarised): 23 s on 16 vCPUs (AMD EPYC).", "r²SCAN relaxation (6 atoms, 288 k-points, 6 steps): 22 s on 4 vCPUs (AMD EPYC).", "r²SCAN relaxation, 3 runs (spin-polarised, 6 steps): from 15 s (6 atoms, 288 k-points) to 20 s (12 atoms, 144 k-points) on 16 vCPUs (AMD EPYC), summing to 51 s.", "r²SCAN single point with band energies (12 atoms, 384 k-points, bands at 93 k-points, spin-polarised): 30 s on 16 vCPUs (AMD EPYC).", "Together these used 56 vCPU-minutes."]}}